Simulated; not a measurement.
{"formula": "CsBiSnSe4", "space_group": "P2_1/m", "property": "electric field gradients and quadrupole couplings", "method": {"name": "r²SCAN+rVV10", "program": "dft", "known_error": "In our tests on 74 crystals, 83 quadrupole couplings of various elements lay typically 10% from the measured ones, and within 25% four times in five, though small ones can be far off."}, "notes": ["The gradients are for atoms at rest. Vzz is the tensor's principal value of largest size. A coupling is the size of eQVzz/h, for the isotope's tabulated quadrupole moment Q (Stone, IAEA, INDC(NDS)-0833, 2021, and for Bi arXiv:2503.19488). A site's number counts its element's sites in the structure's order. The gradients are calculated with harder PAW data than usual, which can change the gradients at elements other than Bi by about a tenth.", "Spin–orbit coupling is left out, which can move the gradients at and beside Bi and Sn. In our tests it moved some heavy elements' by next to nothing, and Bi's in Bi₂Se₃ by over half.", "The remaining notes are on the crystal's structure and ground state.", "Without spin–orbit coupling, the gap in r²SCAN+rVV10 of a compound of Pb, Bi or Po can be far wider than the real one, as it is in PbTe and Bi₂Te₃.", "With spin–orbit coupling a gap in r²SCAN+rVV10 is usually too narrow, so it needn't be nearer the real one than the gap without."], "caution": "Some of these results are doubtful; see the notes after them.", "values": {"sites": {"Cs": {"Vzz_1e21_V_per_m2": 4.17, "asymmetry": 0.17, "isotope": "133Cs", "quadrupole_coupling_size_MHz": 0.345, "highest_NQR_line_MHz": 0.074}, "Bi": {"Vzz_1e21_V_per_m2": 15.7, "asymmetry": 0.87, "Vzz_axis": "along b", "isotope": "209Bi", "quadrupole_coupling_size_MHz": 160, "highest_NQR_line_MHz": 25.0}, "Sn": {"Vzz_1e21_V_per_m2": -6.12, "asymmetry": 0.86}, "Se1": {"Vzz_1e21_V_per_m2": 31.3, "asymmetry": 0.64}, "Se2": {"Vzz_1e21_V_per_m2": -26.8, "asymmetry": 0.55}, "Se3": {"Vzz_1e21_V_per_m2": 19.3, "asymmetry": 0.79}}}, "structure": {"cell": {"a": 6.946, "b": 7.288, "c": 9.842, "beta": 109.69}, "sites": [["Cs", "2e", 0.2523, 0.25, 0.446], ["Bi", "2e", 0.2832, 0.25, 0.9698], ["Sn", "2e", 0.7248, 0.25, 0.8309], ["Se", "2e", 0.9299, 0.25, 0.6682], ["Se", "2e", 0.9627, 0.25, 0.0872], ["Se", "4f", 0.4741, 0.5154, 0.7949]], "relaxed_in": "r²SCAN+rVV10", "starting_structure": "a calculated one from the Alexandria database"}, "ground_state": {"method": "r²SCAN+rVV10", "program": "dft", "energy_above_hull_meV_per_atom": 36, "magnetic_order": "none"}, "notes_on_the_results": {"notes": ["By Löwdin's projections, Bi's p orbital along the axis of Vzz holds 0.72 electrons, and the two across it 0.75 each on average. These counts move charge from anions to cations, so they compare only between sites with like neighbours, and to about 0.03 electron. In our tests an imbalance of under 0.2 electron followed the gradient poorly.", "Where the asymmetry is near 1, Vzz's sign and axis say little."]}, "run_times": {"this_property": ["r²SCAN+rVV10 single point with electric field gradients (14 atoms, 90 k-points, 800 eV cutoff): 28 s on 16 vCPUs (AMD EPYC).", "r²SCAN+rVV10 single point (14 atoms, 90 k-points): 14 s on 16 vCPUs (AMD EPYC).", "Together these used 11 vCPU-minutes."]}}